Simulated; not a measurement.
{"formula": "Ba2VN3", "space_group": "Cmce", "property": "dielectric response", "method": {"name": "r²SCAN perturbation theory, at 0 K", "program": "dft"}, "notes": ["The indices and the reflectance, at normal incidence, hold well below the gap and above the vibrations, and the polarisability is by Clausius and Mossotti's relation. A single permittivity is a mean over directions, and the single index and the reflectance follow from the mean electronic permittivity. The principal indices are listed lowest first, and the birefringence is their spread.", "Tensors have x along a and y in the plane of a and b, and a Born tensor is that of the atom at its site's listed position, with a row for each direction of the field. An element's sites are numbered in the structure's order.", "The listed frequencies are harmonic, at Γ and transverse, with each degenerate set given once. Stability away from Γ wasn't calculated.", "The remaining notes are on the crystal's structure and ground state.", "The gap in r²SCAN is typically 20 to 30% too narrow, by our tests."], "caution": "Some of these results are doubtful; see the notes after them.", "values": {"static_permittivity": 21.3, "electronic_permittivity": 6.43, "ionic_permittivity": 14.9, "refractive_index": 2.54, "principal_refractive_indices": [2.451, 2.568, 2.585], "birefringence": 0.134, "reflectance_below_the_gap": 0.189, "electronic_polarisability_Å3_per_formula_unit": 17.0, "static_permittivity_tensor": [[26.0, 0, 0], [0, 18.0, 0], [0, 0, 20.0]], "electronic_permittivity_tensor": [[6.68, 0, 0], [0, 6.01, 0], [0, 0, 6.6]], "born_charges_e": [{"site": "Ba1", "mean": 2.84, "tensor": [[2.68, 0, 0], [0, 3.09, 0.36], [0, 0.02, 2.76]]}, {"site": "Ba2", "mean": 2.6, "tensor": [[2.26, 0, 0], [0, 2.4, -0.25], [0, -0.32, 3.15]]}, {"site": "V", "mean": 3.68, "tensor": [[4.54, 0, 0], [0, 2.97, 0.52], [0, -0.06, 3.54]]}, {"site": "N1", "mean": -3.18, "tensor": [[-5.31, 0, 2.42], [0, -1.26, 0], [1.81, 0, -2.98]]}, {"site": "N2", "mean": -2.86, "tensor": [[-2.07, 0, 0], [0, -4.16, 0.59], [0, 0.94, -2.36]]}, {"site": "N3", "mean": -3.09, "tensor": [[-2.12, 0, 0], [0, -3.04, 1.18], [0, 1.28, -4.11]]}], "infrared_active_frequencies_cm-1": [55, 79, 85, 87, 103, 116, 126, 135, 143, 181, 199, 209, 234, 265, 335, 336, 381, 400, 411, 443, 486, 678, 697, 720, 727, 822, 905], "permittivity_that_each_adds": [0.39, 2.88, 0.29, 0.98, 0.68, 0.04, 0.04, 2.33, 1.97, 2.22, 0.07, 0.0, 0.42, 0.0, 0.0, 0.03, 0.29, 0.01, 0.08, 0.0, 0.04, 0.92, 0.43, 0.24, 0.52, 0.0, 0.02], "other_optical_frequencies_cm-1": [54, 57, 62, 64, 68, 76, 76, 88, 92, 99, 109, 110, 115, 120, 126, 131, 146, 155, 205, 223, 227, 227, 232, 253, 259, 311, 319, 370, 371, 394, 400, 419, 435, 479, 492, 495, 677, 695, 710, 788, 813, 913], "highest_polar_longitudinal_frequency_cm-1": 913}, "structure": {"cell": {"a": 5.885, "b": 11.576, "c": 12.998}, "sites": [["Ba", "8f", 0, 0.0558, 0.1456], ["Ba", "8f", 0, 0.1411, 0.5775], ["V", "8f", 0, 0.245, 0.3321], ["N", "8e", 0.25, 0.277, 0.25], ["N", "8f", 0, 0.0961, 0.3658], ["N", "8f", 0, 0.1665, 0.9426]], "relaxed_in": "r²SCAN", "starting_structure": "a calculated one from the Materials Project"}, "ground_state": {"method": "r²SCAN", "program": "dft", "energy_above_hull_meV_per_atom": 0, "magnetic_order": "none"}, "notes_on_the_results": {"notes": ["The k-mesh may be coarse for the vibrations. It wasn't refined further, since a small error in their forces would change the static permittivity by under 4%.", "Of the 14.9 that the ions add to the mean permittivity, 2.88 comes from the vibration at 79 cm⁻¹ (kinetic energy 80% Ba and 11% N), 2.33 from that at 135 cm⁻¹ (42% N, 38% Ba and 19% V) and 2.22 from that at 181 cm⁻¹ (35% N, 35% Ba and 30% V). The lowest vibration that adds 0.1 or more is at 55 cm⁻¹ (92% Ba), and adds 0.39. The polar vibrations' mean frequency, weighted by what each adds and taken over inverse squares, is 114 cm⁻¹.", "The lowest optical vibration's kinetic energy is 93% Ba, and the highest one's 97% N.", "The structure's symmetry forbids piezoelectricity.", "The remaining notes are on the crystal's structure and ground state.", "Learned potentials relaxed some other structures of this formula and put them higher, and DFT didn't calculate them, so one may still be lower."], "on_the_method": {"known_error": "In our tests against measurements, in r²SCAN, electronic permittivities over 5, in transition metals' compounds, were typically 16% too high (12 crystals), and static ones from 20 to 40 were 16% off (20, mostly measured at room temperature)."}}, "run_times": {"this_property": ["r²SCAN DFPT Γ-point phonons, permittivity and Born charges with their ground state (24 atoms, 48 k-points, further k-points of its own for the field's response): 1.9 min on 16 vCPUs (AMD EPYC)."]}}